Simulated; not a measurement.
{"formula": "CuPtO4", "space_group": "P2_1/c", "property": "magnetic ground state among collinear orders", "method": {"name": "r²SCAN", "program": "dft", "known_error": "On oxides and halides that come out as metals without a U in our tests, it told rightly whether a magnet has a net moment or is an antiferromagnet in 25 of 44, and gave moments to 32 of 38 that have no magnetic order. Its competing phases and elements may have used any of our builds. Put on one zero, their energies agreed within 0.13 meV per atom in nine of ten, but about one magnetic run in fifty ended in another state."}, "notes": ["The moments are spins alone, and a site's is that within a sphere whose radius is about 0.4 of its atom's shortest bond.", "A label such as O1 counts that element's sites, in the structure's order.", "The values with spin–orbit coupling rest on a further run, with no atom moved and the spins started along c. All the others leave it out.", "Without a U, r²SCAN can turn an insulating oxide or halide with moments into a metal.", "r²SCAN can give a metal moments that are too large, or that the real one lacks, and can choose the wrong order."], "caution": "Some of these results are doubtful; see the notes after them.", "structure": {"cell": {"a": 5.487, "b": 4.399, "c": 5.491, "beta": 112.27}, "sites": [["Cu", "2a", 0, 0, 0], ["Pt", "2d", 0.5, 0, 0.5], ["O", "4e", 0.1641, 0.2145, 0.3364], ["O", "4e", 0.3302, 0.728, 0.6682]], "relaxed_in": "r²SCAN", "starting_structure": "a calculated one from the Alexandria database"}, "values": {"magnetic_order": "ferrimagnetic", "kind_of_order_is_decided_in_this_method": true, "net_moment_μB_per_formula_unit": 1.0, "magnetisation_T": 0.19, "site_moments_μB": {"Cu": [0.88, -0.84], "Pt": [0.27, 0.23], "O1": 0.2, "O2": [0.23, -0.01]}, "spin_polarisation_at_fermi_level_percent": -93, "whole_band_gap_of_the_insulating_spin_eV": 0.37, "with_spin_orbit": {"sizes_of_spin_moments_μB": {"Cu": 0.86, "Pt": 0.22, "O": {"from": 0.03, "to": 0.21}}, "net_spin_moment_μB_per_formula_unit": 0.9}, "without_it_on_the_same_k_points": {"sizes_of_spin_moments_μB": {"Cu": 0.86, "Pt": 0.25, "O": {"from": 0.01, "to": 0.23}}, "net_spin_moment_μB_per_formula_unit": 1.0}, "list_of_orders": [{"order": "the ground state's order (spins opposed in all of the Cu–Cu pairs at 3.52 Å, none at 4.36 Å, none at 5.54 Å and all at 5.59 Å)", "energy_meV_per_magnetic_atom": -20}, {"order": "spins opposed in all of the Cu–Cu pairs at 3.52 Å, none at 4.36 Å, all at 5.54 Å and none at 5.59 Å", "energy_meV_per_magnetic_atom": -1.6}, {"order": "parallel spins", "energy_meV_per_magnetic_atom": 0}, {"order": "spins opposed in half of the Cu–Cu pairs at 3.52 Å, all at 4.36 Å, all at 5.54 Å and half at 5.59 Å", "energy_meV_per_magnetic_atom": 7.6}]}, "ground_state": {"method": "r²SCAN", "program": "dft", "energy_above_hull_meV_per_atom": 80}, "notes_on_the_results": {"notes": ["By their coarse meshes of k-points, the list's energies can be several meV off.", "The polarisation is averaged over about 0.1 eV, and is negative since it favours the minority spin.", "Spins are opposed in all of the Cu–Cu pairs at 3.52 Å and in none at 4.40 Å.", "This is the lowest state found from 26 collinear starts. The list's distances and energies, per Cu, are from rougher runs with fewer k-points, on the structure relaxed from parallel spins. With the two compared states relaxed and with the full k-points, this state lies 39 meV per Cu below parallel spins. The list leaves out further states, from +1.3 up.", "In its magnetic order, a distortion shifts atoms by up to 0.01 Å, which is averaged out in the structure that is given.", "It is a half-metal, with its gap in the majority spin. The polarisation's average reaches an edge of that gap, so the polarisation isn't a half-metal's 100% in the other spin, and the crystal may only be near one."]}}